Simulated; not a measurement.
{"reaction": "La(C5Me5)3 → La(C5Me5)2 + C5Me5", "what": "Loss of C5Me5 from tris(pentamethylcyclopentadienyl)lanthanum as a radical, in the gas", "ligands": {"C5Me5": "pentamethylcyclopentadienyl"}, "about": "Each species is calculated as one uncharged molecule in vacuum, in its lowest form found, whatever its form in a real solid, liquid or vapour. Molecules are chosen to fill series, and some have never been made.", "series": ["Loss of C5Me5 from M(C5Me5)3 as a radical, in the gas", "Loss of X from LaX3 as a radical, in the gas"], "method": {"program": "The DFT code, in Gaussian basis sets, with all electrons and scalar relativity (X2C).", "structures": "Shapes, conformers and spins were searched with the learned potential OrbMol-v2. The lowest few of each spin were then relaxed in PBE0-D3(BJ), which also gave the harmonic vibrations. That used x2c-TZVPPall on C and H, and the energies' basis on other atoms.", "energies": "Single points on those structures, each with a search for lower electronic states, in x2c-TZVPPall (quadruple zeta from K on) with added diffuse functions, and with no counterpoise correction. Open shells are unrestricted, and so is a singlet where that lowers it. Each species has the spin that is lowest in ωB97M-V, which is the main method. ωB97M(2) is a double hybrid. Its second-order term can fail badly for a partly filled d shell, above all in the first row.", "thermal_terms": "An ideal gas at 1 bar, of rigid rotors with PBE0-D3(BJ)'s unscaled harmonic vibrations. The entropy of modes under about 100 cm⁻¹ is damped by Grimme's formula. Only one conformer counts, so entropies and free energies of floppy molecules are rough. All the methods share these terms, and the spin–orbit shift.", "charges_and_bond_orders": "Intrinsic charges and spin populations come from the DFT code's own form of intrinsic atomic orbitals, and bond orders are Wiberg–Mayer indices in similar orbitals.", "spin_orbit_coupling": "Its shift is that of self-consistent two-component PBE0, in a triple-zeta basis with spin–orbit core potentials on heavy atoms. A light degenerate radical has its first-order lowering instead, and a free F, Cl or Br atom has its hydride's shift plus that lowering (an atom's from the DFT code's built-in PBE atom)."}, "check_against_measurements": "This reaction counts as unchecked, as the check had too few cases like it. On 30 measured transition metals' bond enthalpies (nearly all to F, Cl or methyl, and none of them to Zr or Hf), ωB97M-V is off by a mean of 18 kJ/mol (4.8%), and passes the marks that were set beforehand.", "check_of_the_search": "Of 139 random reactions that were searched again, with 2.5 times the effort and other random starts, 0 of 263 species and 2 of 32 saddles came out over 4 kJ/mol lower. The largest fall in a barrier was 41 kJ/mol (13%). The reaction enthalpies moved by a mean of 0.1 kJ/mol (0.04%). That leaves out 1 whose repeat hadn't ended.", "doubts": ["Some of these results are doubtful; see the notes after them."], "products_less_reactants": {"enthalpy_at_298_K_kJ_per_mol": {"ωB97M-V": 316.0, "PBE0-D3(BJ)": 271.6, "r²SCAN-D4": 261.0, "ωB97M(2)": 303.4}, "agreement": "The 4 values agree on its sign. They span 55 kJ/mol, or 17% of ωB97M-V's.", "its_parts_kJ_per_mol": {"ωB97M-V electronic energy": 332.3, "spin–orbit shift": -0.3, "PBE0-D3(BJ) zero-point energy": -20.3, "heating to 298 K": 4.3}, "PBE0-D3(BJ)_entropy_at_298_K_J_per_mol_K": 264, "ωB97M-V_Gibbs_energy_at_1_bar_kJ_per_mol": {"298 K": 237, "500 K": 184, "700 K": 132}, "D3(BJ)_dispersion's_part_of_PBE0's_value_kJ_per_mol": 60.6}, "the_broken_bond_in_PBE0-D3(BJ)": {"ligand": "C5Me5", "binds": "by 5 of its 5 possible donor atoms", "distances_Å": {"La–C": [2.873, 2.876, 2.878, 2.881, 2.935]}, "sum_of_those_bonds'_orders": 0.99, "ligand's_intrinsic_charge_e": -0.38, "ligand's_Bader_charge_e": -0.62, "electronic_energy_to_part_the_unrelaxed_fragments_kJ_per_mol": 404, "their_relaxation_afterwards_kJ_per_mol": {"the rest": -75, "the ligand": -41}}, "ceilings_on_the_rate": {"method": "A rough ceiling, as no path was searched: the equilibrium constant, times the rate at which the two products would rejoin if every collision of hard spheres 5 Å across did so, and at most kT/h. A barrier to rejoining, a change of spin or the need to line up makes the real rate lower, perhaps by powers of ten. It's the forward rate alone, in the high-pressure limit, so a small molecule at a reactor's pressure can be far slower, and a surface far faster. The rates aren't checked against measurements, and an error of 10 kJ/mol changes one 8-fold at 300 °C. The methods share their entropies, whose error can be tenfold too, and isn't in the spread.", "200 °C": {"log10_of_the_rate_per_s": {"ωB97M-V": -11.5, "PBE0-D3(BJ)": -6.6, "r²SCAN-D4": -5.5, "ωB97M(2)": -10.1}, "spread_across_methods_in_powers_of_ten": 6.1, "in_ωB97M-V": {"set_by": "the products' parting", "ΔH_kJ_per_mol": 315, "log10_of_the_prefactor_of_exp(−ΔH/RT)_per_s": 23.2}}, "300 °C": {"log10_of_the_rate_per_s": {"ωB97M-V": -5.5, "PBE0-D3(BJ)": -1.5, "r²SCAN-D4": -0.5, "ωB97M(2)": -4.4}, "spread_across_methods_in_powers_of_ten": 5.0, "in_ωB97M-V": {"set_by": "the products' parting", "ΔH_kJ_per_mol": 314, "log10_of_the_prefactor_of_exp(−ΔH/RT)_per_s": 23.1}}, "400 °C": {"log10_of_the_rate_per_s": {"ωB97M-V": -1.3, "PBE0-D3(BJ)": 2.1, "r²SCAN-D4": 3.0, "ωB97M(2)": -0.3}, "spread_across_methods_in_powers_of_ten": 4.3, "in_ωB97M-V": {"set_by": "the products' parting", "ΔH_kJ_per_mol": 313, "log10_of_the_prefactor_of_exp(−ΔH/RT)_per_s": 23.0}}}, "species": [{"species": "La(C5Me5)3", "name": "tris(pentamethylcyclopentadienyl)lanthanum", "formula": "C30H45La", "spin": "singlet", "starts_relaxed": {"by the learned potential": 32, "by DFT, until clearly higher": 1}, "in_PBE0-D3(BJ)": {"bonds_to_the_centre": [{"ligand": "C5Me5", "count": 3, "binds": "by 5 of its 5 possible donor atoms", "distances_Å": {"La–C": [2.871, 2.876, 2.877, 2.881, 2.935]}, "sum_of_those_bonds'_orders": 0.99, "ligand's_intrinsic_charge_e": -0.38}], "angles_degrees": {"C5Me5–La–C5Me5": [120]}, "centre's_charge_e": {"intrinsic": 1.14, "Bader": 1.85}, "dipole_moment_D": 0.08, "highest_filled_level_eV": -4.98, "orbital_gap_eV": 3.98, "zero_point_energy_kJ_per_mol": 1750.0, "entropy_at_298_K_J_per_mol_K": 925, "strongest_harmonic_infrared_bands_[cm⁻¹,km/mol]": [[1485, 145], [3019, 277], [3035, 315], [3043, 148], [3064, 139]], "atoms_Å": "La 0.000 0.000 0.000; C 2.260 3.115 -0.828; C 1.580 1.932 -1.432; C 0.361 1.893 -2.141; C -0.570 3.022 -2.440; C 0.278 0.634 -2.792; C -0.778 0.266 -3.784; C 1.473 -0.075 -2.537; C 1.990 -1.197 -3.372; C 2.248 0.698 -1.644; C 3.643 0.425 -1.187; H 2.490 2.992 0.232; H 1.666 4.020 -0.931; H 3.214 3.292 -1.335; H -1.538 2.947 -1.942; H -0.131 3.981 -2.166; H -0.773 3.062 -3.514; H -0.898 1.052 -4.537; H -0.520 -0.650 -4.315; H -1.768 0.117 -3.338; H 2.878 -1.653 -2.941; H 2.280 -0.806 -4.353; H 1.261 -1.984 -3.547; H 3.778 0.611 -0.116; H 3.943 -0.605 -1.379; H 4.363 1.070 -1.702; C -0.409 0.028 3.915; C -0.728 0.786 2.671; C -1.945 0.823 1.958; C -3.211 0.089 2.254; C -1.880 1.909 1.045; C -3.033 2.393 0.227; C -0.651 2.579 1.242; C -0.380 3.990 0.843; C 0.087 1.847 2.198; C 1.388 2.233 2.824; H -0.199 0.726 4.732; H 0.471 -0.613 3.822; H -1.239 -0.599 4.231; H -3.162 -0.412 3.220; H -3.479 -0.659 1.507; H -4.046 0.794 2.304; H -3.929 2.513 0.845; H -3.313 1.713 -0.585; H -2.821 3.363 -0.221; H 0.657 4.270 1.010; H -0.622 4.206 -0.194; H -0.991 4.658 1.459; H 1.893 3.021 2.268; H 1.241 2.604 3.845; H 2.082 1.390 2.903; C 2.234 -3.146 -0.789; C 0.910 -2.719 -0.248; C -0.340 -2.715 -0.900; C -0.649 -3.108 -2.307; C -1.344 -2.541 0.089; C -2.812 -2.654 -0.171; C -0.717 -2.504 1.354; C -1.398 -2.792 2.649; C 0.678 -2.547 1.142; C 1.748 -2.662 2.179; H 2.592 -4.024 -0.242; H 2.171 -3.423 -1.839; H 3.010 -2.384 -0.696; H -0.981 -2.282 -2.939; H -1.451 -3.852 -2.319; H 0.213 -3.566 -2.789; H -3.376 -2.709 0.760; H -3.222 -1.820 -0.751; H -3.040 -3.561 -0.740; H -2.309 -2.220 2.802; H -1.678 -3.851 2.676; H -0.747 -2.618 3.502; H 1.381 -2.419 3.175; H 2.148 -3.681 2.225; H 2.602 -2.008 1.975"}}, {"species": "La(C5Me5)2", "name": "bis(pentamethylcyclopentadienyl)lanthanum", "formula": "C20H30La", "spin": "doublet", "⟨S²⟩_in_ωB97M-V": 0.751, "starts_relaxed": {"by the learned potential": 32, "by DFT, until clearly higher": 1}, "in_PBE0-D3(BJ)": {"bonds_to_the_centre": [{"ligand": "C5Me5", "count": 2, "binds": "by 5 of its 5 possible donor atoms", "distances_Å": {"La–C": [2.745, 2.756, 2.764, 2.778, 2.78]}, "sum_of_those_bonds'_orders": 1.18, "ligand's_intrinsic_charge_e": -0.33}], "angles_degrees": {"C5Me5–La–C5Me5": [140]}, "centre's_charge_e": {"intrinsic": 0.67, "Bader": 1.35}, "centre's_intrinsic_spin_population": 0.92, "dipole_moment_D": 1.27, "highest_filled_level_eV": -2.87, "orbital_gap_eV": 1.83, "zero_point_energy_kJ_per_mol": 1159.2, "entropy_at_298_K_J_per_mol_K": 749, "strongest_harmonic_infrared_bands_[cm⁻¹,km/mol]": [[1031, 127], [1468, 166], [3014, 445], [3031, 194], [3083, 205]], "atoms_Å": "La 0.000 0.000 0.000; C -3.004 1.669 1.447; C -1.547 1.501 1.731; C -0.952 0.492 2.527; C -1.653 -0.657 3.175; C 0.438 0.755 2.614; C 1.417 0.020 3.470; C 0.700 1.932 1.870; C 2.015 2.634 1.816; C -0.524 2.389 1.321; C -0.737 3.651 0.553; H -3.534 0.715 1.422; H -3.489 2.282 2.215; H -3.171 2.159 0.487; H -2.652 -0.808 2.762; H -1.773 -0.503 4.252; H -1.101 -1.597 3.059; H 1.456 0.445 4.481; H 1.155 -1.034 3.574; H 2.428 0.066 3.062; H 2.091 3.294 0.951; H 2.165 3.255 2.706; H 2.851 1.934 1.773; H -1.155 4.437 1.190; H -1.432 3.511 -0.279; H 0.196 4.035 0.139; C 1.721 2.647 -2.083; C 1.492 1.173 -2.029; C 0.433 0.491 -2.676; C -0.627 1.115 -3.522; C 0.652 -0.899 -2.508; C -0.232 -1.979 -3.042; C 1.841 -1.076 -1.760; C 2.498 -2.374 -1.425; C 2.358 0.206 -1.459; C 3.657 0.472 -0.772; H 0.786 3.208 -2.037; H 2.356 2.993 -1.267; H 2.217 2.932 -3.017; H -1.539 0.515 -3.541; H -0.901 2.109 -3.165; H -0.292 1.225 -4.561; H -0.111 -2.105 -4.122; H -1.293 -1.765 -2.875; H -0.012 -2.946 -2.584; H 3.064 -2.309 -0.494; H 3.197 -2.681 -2.211; H 1.777 -3.187 -1.309; H 4.503 0.302 -1.445; H 3.801 -0.179 0.095; H 3.726 1.502 -0.423"}}, {"species": "C5Me5", "name": "pentamethylcyclopentadienyl radical", "formula": "C10H15", "smiles": "C[C]1C(C)=C(C)C(C)=C1C", "spin": "doublet", "⟨S²⟩_in_ωB97M-V": 0.767}], "notes_on_the_results": {"doubts": ["Without the double hybrid the functionals' values of the reaction energy still span 55 kJ/mol, and no CCSD(T) decides between them."]}, "run_times": ["search over shapes, conformers and spins, with the learned potential OrbMol-v2, 3 runs (25 to 76 atoms): 55 to 655 s each on 4 vCPUs (AMD EPYC, Intel Xeon).", "PBE0-D3(BJ) relaxations and vibrations, in the DFT code (76 atoms): 95 s on one H200.", "single points in four functionals, with PBE0's charges and bond orders, in the DFT code (76 atoms): 71 s on one H200.", "PBE0-D3(BJ) relaxations and vibrations, in the DFT code (51 atoms): 1,487 s on 32 vCPUs (AMD EPYC).", "single points in four functionals, with PBE0's charges and bond orders, in the DFT code (51 atoms): 1,416 s on 32 vCPUs (AMD EPYC).", "PBE0-D3(BJ) relaxations and vibrations, in the DFT code (25 atoms): 180 s on 8 vCPUs (AMD EPYC).", "single points in four functionals, with PBE0's charges and bond orders, in the DFT code (25 atoms): 133 s on 8 vCPUs (AMD EPYC).", "PBE0 single points without and with spin–orbit coupling, in the DFT code (76 atoms): 106 s on 32 vCPUs (AMD EPYC).", "PBE0 single points without and with spin–orbit coupling, in the DFT code (51 atoms): 849 s on 16 vCPUs (AMD EPYC).", "PBE0 single points without and with spin–orbit coupling, in the DFT code (25 atoms): 63 s on 8 vCPUs (AMD EPYC).", "PBE0-D3(BJ) single points of the two unrelaxed fragments, in the DFT code (51 atoms): 103 s on 32 vCPUs (AMD EPYC)."]}